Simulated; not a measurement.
{"material": "amorphous Al₀.₆Si₀.₄O₁.₇ on GaN", "family": "amorphous insulators on GaN and silicon carbide", "design": {"channel": "GaN", "host": "Al", "guest": "Si", "share": 0.4, "nitrogen": 0}, "what": "one cell of amorphous Al₀.₆Si₀.₄O₁.₇", "formula": "Al26O73Si17", "method": "Quenched from the melt with the learned potential PET-MAD, which also gave the vibrations, and relaxed with its cell in r²SCAN (our DFT code). The gap with vibrations is from one snapshot, so its difference from the gap at rest is noisy. A gap is at Γ. It passes over one filled level for every 20 anions, and up to as many empty ones that are spread over fewer than ten atoms. The optical permittivity is from r²SCAN in VASP.", "check_against_measurements": {"summary": "Barriers for holes were compared with 18 photoemission values from three groups, mostly of simple oxides on GaN. A change of insulator within one group's values was 0.63 eV off, against 1.03 eV for predicting no change, but among the metal oxides alone it was hardly better than predicting no change. Barriers for electrons failed the same check (1.6 eV off, no better than no change), and oxynitrides, the interface's own dipole and the other properties are unchecked.", "properties": {"barrier for holes": {"bar": "missed, with an error in a change of 0.63 eV, where 0.5 was allowed and predicting no change gives 1.03", "least_change_taken_as_resolved": "0.65 eV"}}, "failed": {"barrier for electrons": "an error in a change of 1.63 eV, against a bar of 0.50 and 1.60 for predicting no change"}}, "known_limit": "Against 12 measured cases on GaN and SiC, ten of this method's conduction edges were within about 0.8 eV, as often high as low. MgO's was about 3 eV too low, and that of an oxide of Al and Ti 1.5 eV too high. So a change in the barrier for electrons between insulators was no better than predicting none.", "caveats": ["By our own rule, a cell is partly crystallised if its cations' strongest Bragg peak is over half a perfect crystal's. Glassy ones have 0.15 to 0.4 of it, and some lie between.", "The hybrid's gaps of these glasses can miss those of real films by about 2 eV either way. Silica's is 9.9 eV against a measured 8.9 (Afanas'ev and Stesmans, 2000), and MgO's barriers on GaN are 2.3 eV for holes and 0.1 for electrons, against a measured 1.2 and 2.8 (Supardan and colleagues, 2019)."], "quench_ps": 13.8, "partly_crystallised": false, "density_g_cm3": 2.282, "optical_permittivity_zz": 2.23, "gap_ev": {"r2scan": 4.429, "hse06": 5.529, "dielectric_dependent_pbe0": 8.296, "dielectric_dependent_pbe0_with_vibrations": 8.14}, "cations": {"Al": {"anions_around": 4.154, "median_bond_angstrom": 1.779}, "Si": {"anions_around": 4.0, "median_bond_angstrom": 1.617}}, "largest_force_left_ev_angstrom": 0.062, "structure_from_learned_potential": {"lattice_angstrom": [[11.975, 0.0, 0.0], [0.0, 11.975, 0.0], [0.0, 0.0, 11.975]], "sites_fractional": [["O", 0.3217, 0.9954, 0.29], ["O", 0.0865, 0.9054, 0.5977], ["O", 0.6074, 0.9937, 0.305], ["O", 0.7688, 0.8639, 0.9489], ["Al", 0.313, 0.6711, 0.1324], ["Al", 0.2817, 0.4435, 0.5825], ["Al", 0.7237, 0.6794, 0.1753], ["Al", 0.4811, 0.4907, 0.3876], ["O", 0.3299, 0.6179, 0.273], ["O", 0.1564, 0.4624, 0.2594], ["O", 0.3232, 0.9829, 0.0708], ["Al", 0.5676, 0.1164, 0.357], ["O", 0.6691, 0.0261, 0.5683], ["O", 0.071, 0.5204, 0.9607], ["Al", 0.928, 0.4805, 0.9663], ["Si", 0.0533, 0.0038, 0.0588], ["Al", 0.8485, 0.6609, 0.7763], ["O", 0.2583, 0.4123, 0.9295], ["O", 0.4177, 0.71, 0.0449], ["Al", 0.6897, 0.5469, 0.3833], ["O", 0.9296, 0.7747, 0.7534], ["Al", 0.0921, 0.4883, 0.1186], ["O", 0.8417, 0.7366, 0.1173], ["Al", 0.732, 0.2643, 0.7389], ["O", 0.3414, 0.9766, 0.8563], ["O", 0.5513, 0.8766, 0.1078], ["Al", 0.9933, 0.3121, 0.7987], ["O", 0.4664, 0.1931, 0.2783], ["O", 0.6152, 0.4315, 0.4382], ["O", 0.6534, 0.2121, 0.4205], ["O", 0.3453, 0.5339, 0.6671], ["O", 0.2748, 0.1683, 0.9544], ["O", 0.9374, 0.3441, 0.9234], ["Al", 0.6548, 0.9127, 0.2027], ["O", 0.6368, 0.6795, 0.0472], ["O", 0.5866, 0.4978, 0.9081], ["O", 0.5522, 0.3258, 0.0585], ["O", 0.6959, 0.9058, 0.7447], ["O", 0.0567, 0.2579, 0.5436], ["Al", 0.3924, 0.2866, 0.3739], ["Si", 0.7497, 0.0149, 0.6791], ["Si", 0.6842, 0.8298, 0.8515], ["O", 0.6591, 0.773, 0.2717], ["Si", 0.1607, 0.2201, 0.6517], ["O", 0.7401, 0.4513, 0.0351], ["O", 0.4856, 0.9614, 0.6734], ["O", 0.3796, 0.7654, 0.7288], ["O", 0.9913, 0.6476, 0.516], ["Si", 0.9674, 0.3564, 0.6021], ["O", 0.1726, 0.6843, 0.6422], ["Si", 0.6332, 0.3838, 0.9647], ["Al", 0.9814, 0.243, 0.1509], ["Si", 0.6037, 0.3046, 0.5036], ["O", 0.1885, 0.6798, 0.4143], ["O", 0.0414, 0.4148, 0.6979], ["O", 0.272, 0.9254, 0.4904], ["O", 0.583, 0.8335, 0.5101], ["O", 0.8801, 0.292, 0.69], ["Si", 0.3726, 0.9503, 0.4059], ["Al", 0.4609, 0.3003, 0.1668], ["O", 0.4677, 0.2915, 0.4967], ["Si", 0.8427, 0.862, 0.0647], ["O", 0.1083, 0.0585, 0.4298], ["Al", 0.4213, 0.8876, 0.7786], ["O", 0.9682, 0.9016, 0.0386], ["O", 0.065, 0.2385, 0.2767], ["O", 0.9131, 0.4358, 0.5083], ["O", 0.7366, 0.5431, 0.2416], ["Si", 0.5566, 0.9534, 0.5633], ["O", 0.1589, 0.5024, 0.5042], ["O", 0.2031, 0.0968, 0.6165], ["O", 0.4509, 0.3982, 0.2791], ["Al", 0.9673, 0.8804, 0.67], ["Al", 0.8155, 0.4373, 0.162], ["O", 0.8452, 0.5801, 0.9007], ["O", 0.9949, 0.1218, 0.0761], ["Al", 0.2924, 0.7454, 0.337], ["O", 0.6567, 0.3117, 0.6238], ["O", 0.2545, 0.3086, 0.6238], ["O", 0.5501, 0.8274, 0.8958], ["O", 0.7825, 0.9457, 0.1491], ["Al", 0.1114, 0.1997, 0.4087], ["Al", 0.5636, 0.7674, 0.3858], ["Si", 0.2045, 0.5344, 0.9377], ["Al", 0.2405, 0.2943, 0.0096], ["Al", 0.2931, 0.6543, 0.7251], ["Al", 0.2317, 0.5318, 0.3662], ["O", 0.2185, 0.5754, 0.0762], ["O", 0.4151, 0.8194, 0.3747], ["O", 0.7054, 0.6985, 0.8207], ["Si", 0.2588, 0.9439, 0.1801], ["Al", 0.6956, 0.589, 0.934], ["O", 0.8741, 0.9831, 0.6426], ["O", 0.1294, 0.9772, 0.1722], ["Si", 0.8826, 0.5684, 0.5403], ["O", 0.8583, 0.3053, 0.189], ["O", 0.3475, 0.4709, 0.4436], ["O", 0.2422, 0.6304, 0.8601], ["O", 0.0956, 0.2131, 0.7676], ["O", 0.1394, 0.9984, 0.9539], ["Al", 0.1894, 0.3157, 0.2337], ["Si", 0.5322, 0.7749, 0.0264], ["O", 0.3121, 0.2972, 0.1423], ["O", 0.2621, 0.8041, 0.2019], ["O", 0.8442, 0.5697, 0.6668], ["Si", 0.161, 0.9954, 0.5358], ["O", 0.4724, 0.0249, 0.4622], ["O", 0.6857, 0.307, 0.8698], ["Si", 0.2714, 0.0345, 0.9518], ["Si", 0.1237, 0.6339, 0.5333], ["O", 0.9437, 0.5012, 0.1189], ["O", 0.1112, 0.3324, 0.0959], ["O", 0.7413, 0.1221, 0.7541], ["O", 0.7876, 0.6122, 0.4582], ["O", 0.5543, 0.6188, 0.3816], ["O", 0.2465, 0.2664, 0.3685]]}, "structure_after_r2scan": {"lattice_angstrom": [[11.872, 0.048, 0.203], [0.048, 12.077, 0.22], [0.203, 0.22, 11.921]], "sites_fractional": [["O", 0.313, 0.9854, 0.2954], ["O", 0.1057, 0.9283, 0.6448], ["O", 0.6076, 0.9976, 0.2906], ["O", 0.7751, 0.8605, 0.9362], ["Al", 0.3085, 0.6692, 0.124], ["Al", 0.2819, 0.4567, 0.5853], ["Al", 0.7241, 0.6781, 0.1716], ["Al", 0.4795, 0.4867, 0.3817], ["O", 0.3313, 0.6138, 0.2644], ["O", 0.1531, 0.461, 0.2619], ["O", 0.3252, 0.997, 0.0756], ["Al", 0.569, 0.1132, 0.3526], ["O", 0.6759, 0.0183, 0.5541], ["O", 0.0648, 0.5151, 0.9626], ["Al", 0.9206, 0.4729, 0.9711], ["Si", 0.0534, 0.0044, 0.062], ["Al", 0.8513, 0.6588, 0.7745], ["O", 0.2614, 0.4214, 0.934], ["O", 0.4158, 0.7041, 0.0327], ["Al", 0.688, 0.5435, 0.3834], ["O", 0.932, 0.7725, 0.7542], ["Al", 0.0862, 0.4865, 0.1213], ["O", 0.8432, 0.7363, 0.1103], ["Al", 0.7306, 0.258, 0.7343], ["O", 0.3511, 0.9889, 0.8601], ["O", 0.542, 0.867, 0.1079], ["Al", 0.9903, 0.3088, 0.8042], ["O", 0.4623, 0.1899, 0.2822], ["O", 0.6135, 0.4254, 0.432], ["O", 0.6522, 0.2077, 0.4153], ["O", 0.3436, 0.5544, 0.6561], ["O", 0.2775, 0.1791, 0.9529], ["O", 0.9368, 0.3386, 0.9313], ["Al", 0.6479, 0.9095, 0.1941], ["O", 0.6368, 0.6769, 0.0449], ["O", 0.5911, 0.4919, 0.9104], ["O", 0.5551, 0.3167, 0.0593], ["O", 0.7, 0.9008, 0.7333], ["O", 0.0632, 0.2651, 0.5499], ["Al", 0.3912, 0.2828, 0.3791], ["Si", 0.7522, 0.0117, 0.6667], ["Si", 0.6873, 0.8277, 0.8447], ["O", 0.6576, 0.7705, 0.2681], ["Si", 0.1679, 0.2302, 0.6573], ["O", 0.7449, 0.4372, 0.0367], ["O", 0.4913, 0.9619, 0.6702], ["O", 0.3704, 0.7769, 0.7382], ["O", 0.9882, 0.6525, 0.5079], ["Si", 0.9692, 0.3597, 0.6064], ["O", 0.1669, 0.6986, 0.631], ["Si", 0.6395, 0.3766, 0.9649], ["Al", 0.9807, 0.2384, 0.1625], ["Si", 0.6029, 0.2982, 0.4998], ["O", 0.1878, 0.682, 0.4046], ["O", 0.0367, 0.4164, 0.7035], ["O", 0.2788, 0.9303, 0.5079], ["O", 0.5845, 0.8281, 0.5077], ["O", 0.8801, 0.29, 0.6936], ["Si", 0.372, 0.9447, 0.4096], ["Al", 0.4594, 0.2962, 0.1687], ["O", 0.4659, 0.2857, 0.5], ["Si", 0.8435, 0.861, 0.0539], ["O", 0.1079, 0.0575, 0.4507], ["Al", 0.422, 0.8943, 0.781], ["O", 0.9697, 0.906, 0.031], ["O", 0.0649, 0.233, 0.2859], ["O", 0.9166, 0.4398, 0.5107], ["O", 0.7323, 0.5409, 0.2393], ["Si", 0.561, 0.9481, 0.5574], ["O", 0.1566, 0.5098, 0.5078], ["O", 0.2228, 0.1157, 0.6142], ["O", 0.4514, 0.3936, 0.2782], ["Al", 0.9746, 0.887, 0.6832], ["Al", 0.8102, 0.4292, 0.1686], ["O", 0.8431, 0.575, 0.8998], ["O", 0.9946, 0.1201, 0.0877], ["Al", 0.2991, 0.7409, 0.3273], ["O", 0.6586, 0.3069, 0.6174], ["O", 0.257, 0.3253, 0.6372], ["O", 0.5525, 0.8293, 0.8929], ["O", 0.7749, 0.9427, 0.1328], ["Al", 0.1117, 0.1967, 0.419], ["Al", 0.5631, 0.7611, 0.3873], ["Si", 0.1975, 0.5387, 0.936], ["Al", 0.2419, 0.3005, 0.0124], ["Al", 0.2854, 0.6689, 0.7183], ["Al", 0.2288, 0.5308, 0.3639], ["O", 0.208, 0.5813, 0.0735], ["O", 0.414, 0.8146, 0.3771], ["O", 0.7052, 0.6971, 0.8177], ["Si", 0.258, 0.9426, 0.1806], ["Al", 0.6928, 0.5881, 0.9307], ["O", 0.881, 0.9831, 0.6355], ["O", 0.1253, 0.9664, 0.1746], ["Si", 0.8815, 0.5708, 0.5369], ["O", 0.856, 0.2998, 0.2034], ["O", 0.3448, 0.47, 0.4418], ["O", 0.2259, 0.6345, 0.851], ["O", 0.0959, 0.2128, 0.7718], ["O", 0.1447, 0.0084, 0.9575], ["Al", 0.1872, 0.3148, 0.2388], ["Si", 0.5304, 0.7715, 0.0226], ["O", 0.311, 0.2977, 0.1446], ["O", 0.2701, 0.8031, 0.1934], ["O", 0.8417, 0.5736, 0.6646], ["Si", 0.1732, 0.0058, 0.557], ["O", 0.4761, 0.0174, 0.4563], ["O", 0.6897, 0.3022, 0.8669], ["Si", 0.2765, 0.0465, 0.9539], ["Si", 0.1213, 0.6412, 0.5273], ["O", 0.9368, 0.4964, 0.1234], ["O", 0.1092, 0.3323, 0.1027], ["O", 0.7348, 0.1158, 0.7413], ["O", 0.7854, 0.6087, 0.4534], ["O", 0.5512, 0.6148, 0.3832], ["O", 0.2448, 0.2657, 0.3742]]}, "run_times": ["r²SCAN and HSE06 on the channel's crystal in our DFT code (4 atoms): 11 s on 16 vCPUs (Intel Xeon).", "melt, quench and vibrations of the glass with PET-MAD, 6 runs (116 atoms): 2,317 to 2,415 s each on 4 vCPUs (AMD EPYC).", "r²SCAN relaxation of the glass in our DFT code, 6 runs (116 atoms): 118 to 211 s each on 16 vCPUs (AMD EPYC, Intel Xeon).", "levels of the glass in our DFT code, once with HSE06 and twice with dielectric-dependent PBE0, 6 runs (116 atoms): 167 to 314 s each on 16 vCPUs (AMD EPYC, Intel Xeon).", "melt and quench of the insulator on the channel with PET-MAD, 10 runs (304 atoms): 1,662 to 3,035 s each on 16 vCPUs (AMD EPYC).", "r²SCAN relaxation of the stack in our DFT code, 10 runs (394 atoms): 287 to 1,329 s each on 16 vCPUs (AMD EPYC, Intel Xeon)."]}